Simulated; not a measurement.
{"material": "amorphous Ge₃₃Sb₁₇S₂₈Te₂₂", "family": "selector and phase-change alloys", "design": {"base": "Ge", "second": "S", "second_percent": 28, "third": "Sb", "third_percent": 17, "fourth": "Te", "fourth_percent": 22}, "nominal_atomic_percent": {"Ge": 33.0, "S": 28.0, "Sb": 17.0, "Te": 22.0}, "method": "One cell of this glass, which learned potentials quenched from the melt and DFT then relaxed. One cell's values scatter about the glass's. The melts were cooled under a load, which was chosen to bring six trial glasses near their measured densities. So fast a quench leaves more disorder than a real glass has, and the composition may really crystallise or unmix. VASP then calculated the cells in r²SCAN+rVV10 at one k-point, without spin. A cell counts as relaxed if no force is over 0.15 eV/Å. A learned potential proposes how the ions follow a strain or a field, and directions in which it slides are pinned. That can leave one cell's modulus a fifth too high. The moduli are Voigt's averages, an upper bound. Neighbours are counted within 0.4 Å of the sum of their covalent radii but not across four-membered rings, and their means are over the atoms. The mean bond length averages each kind of bond's median. The formation energy is from the elements' crystals and molecules, whose runs had their own cutoff and k-meshes, with no correction. The electrons' responses are plain r²SCAN's. The spectrum is of independent electrons on a finer mesh, with the empty bands raised by HSE06's shift. Tauc's line is fitted where α is 100,000 to 400,000 per cm. The index is at 1550 nm, from that spectrum alone. The index leaves out the defects' absorption, below the Tauc gap or under 0.25 eV in r²SCAN. A nearly gapless cell's index can be a fifth from the others'.", "check_against_measurements": {"summary": "Against measurements on chalcogenide films and glasses, this method's mean error, and its root-mean-square error in a change, were: density 3% low and 4% (32 cases, and 1 with no value); Young's modulus 14% low and 20% (32 cases); index 7% high and 11% (18 cases); dielectric constant κ 4% high and 24% (8 cases, and 2 with no value); Tauc gap 22% low and 29% (27 cases). Over amorphous materials of all sorts, they were 1% high and 2% for 50 bond lengths, and 1% high and 13% for 53 coordination numbers. Between like materials the Tauc gap did no better than predicting no change. There were too few cases to judge dielectric constant κ. No formation energy or thermal conductivity was compared.", "properties": {"density": {"bar": "met", "least_change_taken_as_resolved": "10%"}, "Young's modulus": {"bar": "missed, with an error in a change of 20%, against a bar of 13% and 44% for predicting no change", "least_change_taken_as_resolved": "22%"}, "refractive index": {"bar": "missed, with an error in a change of 11%, against a bar of 3.5% and 22% for predicting no change", "least_change_taken_as_resolved": "13%"}, "mean bond length": {"bar": "missed, with an error in a change of 2.7% among films, against a bar of 2% and 22% for predicting no change", "least_change_taken_as_resolved": "4%"}, "mean coordination number": {"bar": "missed, with an error in a change of 13% (15% among films), against a bar of 10% and 69% for predicting no change", "least_change_taken_as_resolved": "17%"}}, "failed": {"Tauc gap, between like materials": "an error in a change of 29%, against a bar of 9% and 24% for predicting no change"}}, "atoms_in_the_cell": {"Ge": 34, "S": 29, "Sb": 18, "Te": 23}, "density_g_per_cm3": 4.748, "youngs_modulus_gpa": 26.57, "mean_coordination": 2.846, "mean_bond_length_angstrom": 2.558, "formation_energy_ev_per_atom": -0.067, "bulk_modulus_gpa": 22.836, "shear_modulus_gpa": 10.172, "failures": [], "structure_from_the_learned_potential": {"cubic_cell_side_angstrom": 14.294, "positions_angstrom": {"Ge": [[13.88, 4.893, 7.371], [7.875, 10.479, 1.661], [11.212, 11.118, 3.575], [7.536, 9.071, 8.521], [7.687, 1.333, 12.07], [5.302, 12.446, 13.223], [0.024, 7.602, 12.132], [4.782, 5.413, 0.591], [2.259, 7.768, 5.079], [9.443, 12.415, 12.769], [4.566, 12.387, 8.346], [12.801, 9.633, 12.568], [10.854, 3.482, 5.359], [3.256, 2.06, 2.959], [4.076, 3.135, 14.096], [9.958, 2.355, 11.886], [2.38, 13.491, 5.181], [2.053, 13.982, 13.623], [1.765, 2.119, 14.071], [3.094, 7.088, 1.321], [6.435, 2.326, 7.565], [3.776, 4.401, 5.824], [5.774, 8.772, 10.416], [11.202, 2.607, 0.906], [1.617, 3.906, 8.468], [8.139, 11.226, 11.051], [6.471, 5.025, 11.754], [5.659, 2.748, 12.212], [9.935, 10.994, 0.415], [2.44, 10.011, 6.236], [13.967, 1.338, 7.706], [3.476, 4.657, 9.91], [0.816, 12.278, 8.409], [3.263, 7.89, 11.487]], "S": [[5.832, 6.562, 13.246], [2.782, 2.729, 6.912], [4.056, 10.118, 7.759], [11.079, 12.481, 1.634], [2.481, 13.596, 7.455], [2.959, 11.444, 4.498], [14.016, 11.279, 13.608], [4.904, 1.784, 1.464], [6.448, 9.596, 0.21], [5.881, 11.529, 11.224], [10.981, 12.921, 5.047], [0.398, 14.174, 4.609], [5.996, 4.308, 6.156], [8.142, 8.777, 3.04], [3.026, 6.354, 6.706], [4.014, 0.589, 4.482], [3.37, 4.234, 3.645], [1.296, 8.472, 10.411], [1.231, 2.114, 1.992], [2.352, 12.968, 1.358], [6.375, 5.638, 2.139], [14.246, 4.641, 5.168], [1.868, 11.933, 10.333], [8.031, 3.512, 8.749], [6.037, 12.92, 6.567], [11.412, 10.949, 11.283], [0.442, 10.541, 7.075], [7.503, 0.151, 10.159], [4.009, 14.112, 12.502]], "Sb": [[14.117, 6.919, 4.147], [8.762, 11.497, 8.436], [7.115, 3.624, 3.535], [0.193, 12.958, 11.898], [13.95, 3.065, 12.631], [11.198, 14.159, 11.805], [13.584, 7.352, 8.318], [4.445, 10.871, 0.995], [9.112, 5.68, 0.328], [9.616, 7.696, 9.511], [12.762, 0.749, 13.988], [9.427, 1.572, 9.31], [6.07, 10.981, 5.13], [9.268, 5.85, 6.694], [0.005, 13.063, 2.359], [11.24, 10.012, 8.962], [9.773, 0.069, 3.503], [8.879, 9.932, 5.09]], "Te": [[2.422, 5.301, 12.168], [12.788, 13.372, 8.452], [8.492, 2.902, 0.905], [6.713, 12.541, 2.843], [12.018, 1.906, 3.332], [5.728, 6.076, 9.444], [12.024, 3.168, 8.148], [4.214, 8.112, 3.417], [0.711, 6.152, 1.598], [9.072, 5.122, 11.788], [7.486, 13.821, 14.031], [11.355, 7.747, 6.401], [11.904, 5.084, 0.424], [12.582, 6.169, 10.624], [13.827, 10.485, 3.337], [8.235, 8.656, 11.837], [7.133, 7.835, 6.248], [0.914, 1.906, 10.163], [9.312, 5.401, 3.809], [8.792, 1.746, 5.642], [11.233, 8.777, 0.269], [2.557, 9.053, 13.943], [4.556, 2.27, 9.933]]}}, "structure_relaxed_by_dft": {"cubic_cell_side_angstrom": 14.393, "positions_angstrom": {"Ge": [[13.992, 4.806, 7.32], [8.023, 10.562, 1.615], [11.246, 11.362, 3.557], [7.561, 9.234, 8.536], [7.765, 1.439, 12.149], [5.413, 12.563, 13.284], [14.316, 7.455, 12.188], [4.695, 5.427, 0.633], [2.328, 7.826, 5.12], [9.593, 12.538, 12.794], [4.743, 12.379, 8.31], [12.941, 9.617, 12.651], [10.833, 3.536, 5.383], [3.262, 2.022, 3.079], [4.128, 3.093, 14.258], [10.089, 2.413, 12.121], [2.374, 13.539, 5.284], [2.078, 14.033, 13.766], [1.795, 2.087, 14.261], [3.019, 7.152, 1.321], [6.485, 2.408, 7.722], [3.794, 4.385, 5.924], [5.779, 8.937, 10.437], [11.135, 2.633, 0.623], [1.597, 3.946, 8.578], [8.275, 11.359, 11.08], [6.471, 5.147, 11.887], [5.703, 2.831, 12.315], [10.071, 11.11, 0.359], [2.52, 10.049, 6.286], [14.284, 1.081, 7.697], [3.434, 4.668, 10.083], [0.964, 12.26, 8.569], [3.234, 7.884, 11.533]], "S": [[5.8, 6.62, 13.425], [2.789, 2.741, 7.04], [4.188, 10.108, 7.743], [11.174, 12.64, 1.583], [2.571, 13.618, 7.561], [2.958, 11.504, 4.557], [14.145, 11.273, 13.708], [4.924, 1.774, 1.589], [6.558, 9.637, 0.196], [6.027, 11.729, 11.239], [11.112, 13.172, 5.003], [0.399, 14.258, 4.696], [5.981, 4.347, 6.349], [8.264, 8.856, 3.026], [3.109, 6.401, 6.727], [4.031, 0.524, 4.579], [3.339, 4.198, 3.755], [1.212, 8.393, 10.513], [1.262, 2.08, 2.086], [2.301, 12.956, 1.4], [6.175, 5.786, 2.291], [0.011, 4.662, 5.108], [1.976, 11.866, 10.498], [8.103, 3.654, 8.885], [6.201, 12.931, 6.547], [11.553, 10.924, 11.369], [0.553, 10.549, 7.199], [7.568, 0.309, 10.186], [4.065, 14.223, 12.659]], "Sb": [[14.257, 6.989, 4.262], [8.986, 11.582, 8.481], [7.014, 3.765, 3.442], [0.24, 12.97, 12.019], [14.049, 3.039, 12.896], [11.338, 14.3, 11.85], [13.579, 7.257, 8.286], [4.565, 10.934, 0.946], [9.048, 5.761, 0.397], [9.573, 7.755, 9.516], [12.975, 0.676, 14.048], [9.534, 1.721, 9.465], [6.246, 11.017, 5.05], [9.228, 5.835, 6.624], [14.389, 13.175, 2.422], [11.382, 9.979, 9.08], [9.861, 0.266, 3.519], [9.057, 10.0, 5.07]], "Te": [[2.344, 5.354, 12.327], [13.002, 13.346, 8.647], [8.277, 3.041, 0.914], [6.838, 12.625, 2.777], [12.026, 2.156, 3.288], [5.655, 6.147, 9.577], [12.239, 2.867, 7.821], [4.132, 8.334, 3.34], [0.553, 6.361, 1.626], [9.078, 5.286, 11.971], [7.596, 13.95, 14.055], [11.349, 7.728, 6.481], [11.864, 5.204, 0.278], [12.531, 6.121, 10.606], [13.835, 10.609, 3.425], [8.275, 8.804, 11.849], [7.19, 7.954, 6.242], [0.827, 1.97, 10.179], [9.247, 5.511, 3.747], [8.872, 1.708, 5.773], [11.346, 8.865, 0.268], [2.625, 9.125, 14.005], [4.594, 2.284, 10.023]]}}, "run_times": ["melt and quench on a learned NEP in LAMMPS, and an anneal on PET-MAD-S 1.6, 6 runs (96 to 104 atoms): 1,030 to 1,258 s each on 4 vCPUs (AMD EPYC).", "r²SCAN+rVV10 relaxation in VASP, 6 runs (96 to 104 atoms): 345 to 1,016 s each on 16 vCPUs (AMD EPYC, Intel Xeon).", "r²SCAN response to a field in VASP, 4 runs (96 to 104 atoms): 1,359 to 3,476 s each on 16 vCPUs (AMD EPYC, Intel Xeon).", "r²SCAN+rVV10 force constants in VASP, 4 runs (96 to 104 atoms): 681 to 1,175 s each on 16 vCPUs (AMD EPYC, Intel Xeon).", "r²SCAN+rVV10 elastic constants in VASP, 6 runs (96 to 104 atoms): 736 to 1,554 s each on 16 vCPUs (AMD EPYC, Intel Xeon).", "HSE06 levels in VASP, 4 runs (96 to 104 atoms): 138 to 254 s each on 16 vCPUs (AMD EPYC).", "r²SCAN optical spectrum in VASP, 4 runs (96 to 104 atoms): 415 to 999 s each on 16 vCPUs (AMD EPYC, Intel Xeon)."]}